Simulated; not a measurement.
{"formula": "Si2SeS3", "space_group": "Cm", "property": "Seebeck coefficient against doping and temperature", "of": {"carriers": "electrons"}, "method": {"name": "Boltzmann equation at a constant relaxation time, on r²SCAN's bands with spin–orbit coupling and without rVV10", "program": "The DFT code and BoltzTraP2 26.3.1"}, "notes": ["BoltzTraP2 interpolated the bands from 326 k-points that symmetry leaves distinct, and misses further points near the edges by about 1 meV.", "Each mass is that of one parabolic band with as many electrons and the same conductivity or Seebeck coefficient.", "The values without an axis are for grains of all orientations side by side. In so low a symmetry the axes are the conductivity's principal ones, which are found anew at each doping and temperature.", "While one sign of carrier conducts, the coefficient depends on how the relaxation time changes with energy, and not on its length. The second set of values has scattering in proportion to the density of states, which in doped crystals missed measurements by more, nearly always falling short, and sometimes had the wrong sign.", "The highest power factor is sought among the dopings of 10¹⁷ to 10²¹ per cm³ that give the coefficient the carriers' own sign, and leave the Fermi level within 0.5 eV of the gap.", "Doping only moves the Fermi level in the static crystal's bands, which is crude at 10²¹ per cm³. Phonon drag and polarons are left out, and whether the crystal can be so doped or so heated isn't calculated.", "The remaining notes are on the crystal's structure and ground state.", "The gap in r²SCAN+rVV10 is typically 20 to 30% too narrow, by our tests."], "caution": "Some of these results are doubtful; see the notes after them.", "values": {"net_doping_per_cm3": [1e+18, 1e+19, 1e+20, 1e+21], "seebeck_coefficient_microvolt_per_K": {"300 K": [-538, -340, -153, -38], "600 K": [-618, -420, -226, -75], "900 K": [-669, -471, -276, -108]}, "seebeck_coefficient_with_scattering_by_density_of_states_microvolt_per_K": {"300 K": [-500, -305, -126, -16], "600 K": [-581, -383, -190, -32], "900 K": [-623, -425, -229, -52]}, "seebeck_coefficient_by_axis_microvolt_per_K": {"best conducting": {"300 K": [-537, -339, -151, -35], "600 K": [-614, -416, -222, -70], "900 K": [-663, -465, -269, -102]}, "second": {"300 K": [-535, -338, -149, -31], "600 K": [-611, -413, -218, -62], "900 K": [-657, -459, -263, -91]}, "third": {"300 K": [-548, -352, -168, -52], "600 K": [-645, -448, -255, -98], "900 K": [-704, -506, -311, -138]}}, "conductivity_over_relaxation_time_1e18_per_ohm_m_s": {"300 K": [0.031, 0.31, 3.0, 27], "600 K": [0.03, 0.3, 2.9, 26], "900 K": [0.028, 0.28, 2.8, 25]}, "conductivity_over_relaxation_time_by_axis_1e18_per_ohm_m_s": {"best conducting": {"300 K": [0.045, 0.44, 4.4, 36], "600 K": [0.042, 0.42, 4.1, 35], "900 K": [0.039, 0.39, 3.8, 33]}, "second": {"300 K": [0.034, 0.34, 3.3, 26], "600 K": [0.032, 0.32, 3.1, 24], "900 K": [0.029, 0.29, 2.8, 22]}, "third": {"300 K": [0.013, 0.13, 1.4, 19], "600 K": [0.015, 0.15, 1.6, 20], "900 K": [0.017, 0.17, 1.7, 19]}}, "fermi_level_above_the_conduction_band_bottom_eV": {"300 K": [-0.1, -0.04, 0.04, 0.26], "600 K": [-0.25, -0.13, 0.0, 0.25], "900 K": [-0.42, -0.24, -0.05, 0.23]}, "conductivity_mass_in_electron_masses": {"300 K": [0.92, 0.92, 0.93, 1.0], "600 K": [0.95, 0.95, 0.96, 1.1], "900 K": [1.0, 1.0, 1.0, 1.1]}, "seebeck_mass_in_electron_masses": {"300 K": [1.4, 1.4, 1.3, 1.3], "600 K": [1.3, 1.3, 1.3, 1.3], "900 K": [1.3, 1.3, 1.3, 1.3]}, "highest_power_factor_over_relaxation_time_1e10_W_per_m_K2_s": {"300 K": 7.0, "600 K": 18, "900 K": 30}, "doping_at_that_power_factor_per_cm3": {"300 K": 1e+20, "600 K": 3e+20, "900 K": 6e+20}, "seebeck_coefficient_at_that_power_factor_microvolt_per_K": {"300 K": -153, "600 K": -144, "900 K": -143}, "gap_of_these_bands_eV": 2.81}, "structure": {"cell": {"a": 11.173, "b": 5.597, "c": 5.618, "beta": 119.97}, "sites": [["Si", "4b", 0, 0.2472, 0], ["Se", "2a", 0.3722, 0, 0.6461], ["S", "2a", 0.1181, 0, 0.9115], ["S", "2a", 0.6164, 0, 0.3186], ["S", "2a", 0.8865, 0, 0.1012]], "relaxed_in": "r²SCAN+rVV10", "starting_structure": "a calculated one from the Open Quantum Materials Database"}, "ground_state": {"method": "r²SCAN+rVV10", "program": "dft", "energy_above_hull_meV_per_atom": 13, "magnetic_order": "none"}, "notes_on_the_results": {"notes": ["The bands have a gap of 2.81 eV, against a gap of 2.82 eV without spin–orbit coupling.", "Within 0.3 eV of their bottom, the conduction bands have minima at a point near k = (1, 0.14, 0) (2 valleys). Here k is in the reciprocal axes of the conventional cell. Valleys with a barrier of under 15 meV between them count as one."], "on_the_method": {"known_error": "In our only tests with gaps over 1 eV in r²SCAN, on three oxides and TiCoSb, whose gaps reach 2.2 eV, it fell short of all 14 measured coefficients, typically by a third."}}, "run_times": {"this_property": ["r²SCAN single point, 2 runs (6 atoms): 8 s (4×4×4 k-mesh) and 14 s (245 k-points) on 4 vCPUs (AMD EPYC).", "r²SCAN single point with band energies, 3 runs (6 atoms, 4×4×4 k-mesh): from 8 s (bands at 10 k-points) to 18 s (bands at 132 k-points) on 4 vCPUs (AMD EPYC), summing to 36 s.", "r²SCAN+SOC single point with band energies, 3 runs (6 atoms, 4×4×4 k-mesh): from 15 s (bands at 70 k-points) to 23 s (bands at 224 k-points) on 16 vCPUs (AMD EPYC), summing to 54 s.", "BoltzTraP2, band interpolation and Boltzmann transport (6 atoms, 12 bands, 326 irreducible k-points): 6 s on 4 vCPUs (Intel Xeon).", "BoltzTraP2, band interpolation and search for valleys (6 atoms, 12 bands, 326 irreducible k-points): 3 s on 4 vCPUs (Intel Xeon).", "Together these used 19 vCPU-minutes."]}}